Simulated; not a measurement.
{"material": "Zr on AlN(000-1)", "family": "contacts to nitride semiconductors", "design": {"semiconductor": "AlN", "face": "(000-1)", "contact": "Zr"}, "name": "Zr on AlN(000-1)", "semiconductor": "AlN", "semiconductor_face": "(000-1)", "contact": "Zr", "contact_structure": "hcp", "contact_space_group": "P6_3/mmc", "spin": "none, so any magnetic order is left out", "terminating_element": null, "segregated_element": null, "method": "Periodic cells of alternating semiconductor and contact, each with two interfaces and its own orientation of the contact, which takes the strain. The learned potential PET-MAD chose each cell's endings and arrangement. Our DFT code then relaxed all but the semiconductor's middle in r²SCAN (PAW, 480 eV). A barrier joins r²SCAN's Fermi level to the bulk's HSE06 band edges through the electrostatic potential in that middle, with spin–orbit coupling in the valence edge. It is the named face's, and the interface energy is the mean of that face's and the opposite one's. The interface energy is against the bulk semiconductor and the strained contact, whose strain energy is the learned potential's, at the chemical potentials given, which are in the middle of any range that is left free, and against the pure element for any added atoms. That with no reservoir has each cell at the potentials that favour it least, of those that the two crystals allow. A relaxation has settled once its forces are under 0.12 eV/Å and the next step promises under 0.03 eV, or once they are under 0.35 eV/Å and two steps have gained under 0.03 eV.", "check_against_measurements": {"summary": "This method failed its comparison with measurements on such contacts. Against published electron barriers of 13 contacts on GaN and AlN, it was 1.16 eV off (root mean square), though studies of n-type and p-type layers differ by more than that among themselves. Within one study, the difference between two contacts was 1.00 eV off, which is worse than the 0.42 eV of predicting none. AlGaN₂, BN, most compounds and interface energies are unchecked. That comparison came before the search was made to favour stoichiometric faces, and a rerun of most of its cases was still worse than predicting none. The calculated gaps of GaN and AlN are 3.15 and 5.61 eV, against a measured 3.43 (Liu et al., MRS Proceedings) and 6.02 (Physical Review B 82, 075208, 2010). So these values are this method's, and aren't known to be a real contact's.", "properties": {}}, "notes": ["on this polar face the barrier is rough, as the potential's slope in the semiconductor's middle is followed in a straight line to the face", "every interface is clean and at 0 K; the search lets the outer 3 to 4 Å of each crystal mix, which for a reactive metal can take up most or all of the contact, as that may be only 11 Å thick", "the search is short and can miss the lowest arrangement, and the barriers have no image lowering or band bending", "the k-mesh is shifted to leave out the zone's centre, so states at a band's very edge aren't sampled; a negative barrier means that the Fermi level lies in the band, and its size is rough", "VASP supplied the band edges' small steps from the k-mesh to the true extrema, and the spin–orbit shift", "in choosing the cells, any more or less N than a stoichiometric face has was priced at whichever end of the semiconductor's range of chemical potentials favours it least", "the search could add or remove outer atoms, so the element that meets the contact needn't be the one that usually ends this face"], "caution": "Some of these results are doubtful; see the notes after them.", "electron_barrier_eV": 0.59, "hole_barrier_eV": 5.02, "hse06_band_gap_eV": 5.61, "interface_energy_J_per_m2": 0.15, "interface_energy_with_no_reservoir_J_per_m2": 0.61, "values_are": "means over the cells", "cells_without_a_result": 0, "barrier_standard_error_eV": 0.19, "barrier_standard_error_is": "from the 0.27 eV by which such a contact's cells usually scatter", "chemical_potentials_against_the_elements_eV": {"Al": -1.63, "N": -1.63, "Zr": 0.0}, "cells": [{"contact_face": "(10-10)", "contact_strains_percent": [4.4, -4.3], "area_angstrom2": 33.4, "formula": "Al36N37Zr20", "electron_barrier_eV": 0.65, "hole_barrier_eV": 4.96, "interface_energy_J_per_m2": 0.28, "rough_electron_barrier_at_the_opposite_face_eV": 3.14, "k_mesh": [6, 6, 1], "largest_force_eV_per_angstrom": 0.033, "relaxation_settled": true, "thickest_mixed_layer_angstrom": 1.4, "contact_atoms": 20, "contact_atoms_over_3.6_angstrom_from_the_semiconductors": 9, "structure_from_the_learned_potential": {"lattice_angstrom": [[6.212, 0.0, 0.0], [3.106, 5.38, 0.0], [-1.536, 0.878, 35.57]], "species": ["Zr", "Zr", "Zr", "Zr", "Zr", "Zr", "Al", "Al", "Al", "Al", "N", "N", "N", "N", "Al", "Al", "Al", "Al", "N", "N", "N", "N", "Al", "Al", "Al", "Al", "N", "N", "N", "N", "Al", "Al", "Al", "Al", "N", "N", "N", "N", "Al", "Al", "Al", "Al", "N", "N", "N", "N", "Al", "Al", "Al", "Al", "N", "N", "N", "N", "Al", "Al", "Al", "Al", "N", "N", "N", "N", "Al", "Al", "Al", "Al", "N", "N", "N", "N", "Al", "Al", "Al", "Al", "N", "N", "N", "N", "Zr", "Zr", "Zr", "Zr", "N", "Zr", "Zr", "Zr", "Zr", "Zr", "Zr", "Zr", "Zr", "Zr", "Zr"], "cartesian_positions_angstrom": [[4.641, 2.703, -15.346], [9.3, 5.393, -15.358], [6.22, 3.584, -12.648], [1.559, 0.893, -12.665], [3.113, 3.586, -12.662], [4.667, 0.894, -12.663], [7.768, 2.688, -10.235], [6.213, 5.382, -10.235], [4.658, 2.688, -10.234], [0.001, 0.0, -10.236], [4.659, 0.896, -9.66], [3.106, 3.586, -9.66], [1.552, 0.896, -9.661], [6.211, 3.586, -9.668], [4.659, 0.897, -7.737], [3.106, 3.587, -7.737], [1.552, 0.896, -7.737], [6.211, 3.586, -7.74], [4.658, 2.689, -7.18], [9.317, 5.379, -7.178], [1.553, 2.69, -7.18], [3.106, -0.0, -7.18], [0.0, -0.0, -5.26], [7.765, 2.69, -5.26], [6.213, 5.379, -5.261], [4.659, 2.69, -5.261], [4.659, 0.896, -4.69], [6.211, 3.586, -4.69], [1.552, 0.896, -4.69], [3.106, 3.586, -4.69], [4.659, 0.897, -2.781], [6.212, 3.586, -2.781], [1.553, 0.897, -2.781], [3.106, 3.586, -2.781], [0.0, 0.0, -2.193], [7.765, 2.69, -2.193], [6.212, 5.38, -2.193], [4.659, 2.69, -2.193], [0.0, 0.0, -0.294], [7.765, 2.69, -0.294], [6.212, 5.38, -0.294], [4.659, 2.69, -0.294], [4.659, 0.897, 0.294], [6.212, 3.586, 0.294], [1.553, 0.897, 0.294], [3.106, 3.586, 0.294], [4.659, 0.897, 2.193], [6.212, 3.586, 2.193], [1.553, 0.897, 2.193], [3.106, 3.586, 2.193], [0.0, 0.0, 2.781], [7.765, 2.69, 2.781], [6.212, 5.38, 2.781], [4.659, 2.69, 2.781], [0.002, 0.001, 4.663], [7.766, 2.69, 4.664], [6.213, 5.38, 4.663], [4.661, 2.69, 4.663], [4.659, 0.896, 5.294], [6.212, 3.587, 5.292], [1.554, 0.896, 5.292], [3.107, 3.587, 5.292], [3.107, 3.588, 7.159], [4.658, 0.897, 7.162], [6.21, 3.588, 7.159], [1.553, 0.896, 7.159], [1.553, 2.69, 7.794], [3.107, 5.38, 7.807], [4.659, 2.69, 7.807], [3.106, 0.0, 7.807], [1.554, 2.692, 9.64], [9.314, 5.383, 9.661], [4.659, 2.687, 9.661], [3.11, 0.004, 9.661], [6.22, 3.582, 10.353], [1.552, 0.907, 10.353], [3.098, 3.582, 10.353], [4.659, 0.897, 10.369], [4.656, 4.48, 12.13], [6.228, 1.799, 12.125], [3.084, 1.801, 12.126], [7.76, 4.457, 12.126], [7.761, 2.683, 13.488], [6.219, 3.573, 14.794], [1.546, 0.91, 14.798], [4.653, 0.89, 14.839], [3.084, 3.573, 14.8], [4.652, 4.482, 17.548], [6.203, 1.791, 17.5], [3.101, 1.79, 17.499], [7.757, 4.484, 17.5], [1.554, 0.895, 20.219], [6.215, 3.581, 20.22]]}, "structure_relaxed_in_r2scan": {"lattice_angstrom": [[6.212, 0.0, 0.0], [3.106, 5.38, 0.0], [-1.544, 0.9, 35.606]], "species": ["Zr", "Zr", "Zr", "Zr", "Zr", "Zr", "Al", "Al", "Al", "Al", "N", "N", "N", "N", "Al", "Al", "Al", "Al", "N", "N", "N", "N", "Al", "Al", "Al", "Al", "N", "N", "N", "N", "Al", "Al", "Al", "Al", "N", "N", "N", "N", "Al", "Al", "Al", "Al", "N", "N", "N", "N", "Al", "Al", "Al", "Al", "N", "N", "N", "N", "Al", "Al", "Al", "Al", "N", "N", "N", "N", "Al", "Al", "Al", "Al", "N", "N", "N", "N", "Al", "Al", "Al", "Al", "N", "N", "N", "N", "Zr", "Zr", "Zr", "Zr", "N", "Zr", "Zr", "Zr", "Zr", "Zr", "Zr", "Zr", "Zr", "Zr", "Zr"], "cartesian_positions_angstrom": [[4.657, 2.688, -15.405], [9.317, 5.379, -15.399], [6.211, 3.586, -12.759], [1.556, 0.899, -12.778], [3.106, 3.588, -12.775], [4.66, 0.896, -12.774], [7.767, 2.688, -10.297], [6.211, 5.383, -10.297], [4.656, 2.688, -10.297], [0.001, 0.001, -10.296], [4.66, 0.896, -9.665], [3.106, 3.588, -9.665], [1.552, 0.897, -9.663], [6.212, 3.587, -9.672], [4.659, 0.896, -7.774], [3.106, 3.587, -7.774], [1.553, 0.897, -7.773], [6.212, 3.587, -7.777], [4.659, 2.69, -7.17], [9.318, 5.38, -7.168], [1.552, 2.69, -7.17], [3.106, -0.0, -7.17], [-0.0, 0.0, -5.277], [7.764, 2.69, -5.278], [6.212, 5.379, -5.278], [4.659, 2.69, -5.278], [4.659, 0.897, -4.672], [6.212, 3.586, -4.672], [1.553, 0.897, -4.672], [3.106, 3.586, -4.672], [4.659, 0.897, -2.781], [6.212, 3.586, -2.781], [1.553, 0.897, -2.781], [3.106, 3.586, -2.781], [0.0, 0.0, -2.193], [7.765, 2.69, -2.193], [6.212, 5.38, -2.193], [4.659, 2.69, -2.193], [0.0, 0.0, -0.294], [7.765, 2.69, -0.294], [6.212, 5.38, -0.294], [4.659, 2.69, -0.294], [4.659, 0.897, 0.294], [6.212, 3.586, 0.294], [1.553, 0.897, 0.294], [3.106, 3.586, 0.294], [4.659, 0.897, 2.193], [6.212, 3.586, 2.193], [1.553, 0.897, 2.193], [3.106, 3.586, 2.193], [0.0, 0.0, 2.781], [7.765, 2.69, 2.781], [6.212, 5.38, 2.781], [4.659, 2.69, 2.781], [-0.0, -0.0, 4.673], [7.765, 2.69, 4.674], [6.212, 5.379, 4.673], [4.659, 2.69, 4.673], [4.659, 0.896, 5.279], [6.211, 3.587, 5.278], [1.553, 0.895, 5.278], [3.107, 3.587, 5.278], [3.107, 3.587, 7.17], [4.659, 0.896, 7.171], [6.21, 3.587, 7.169], [1.553, 0.894, 7.169], [1.553, 2.689, 7.76], [3.105, 5.38, 7.775], [4.659, 2.689, 7.775], [3.106, -0.0, 7.775], [1.553, 2.689, 9.638], [9.315, 5.381, 9.664], [4.659, 2.686, 9.664], [3.109, 0.002, 9.664], [6.22, 3.581, 10.29], [1.553, 0.906, 10.29], [3.097, 3.581, 10.289], [4.659, 0.896, 10.306], [4.66, 4.483, 12.06], [6.22, 1.798, 12.093], [3.097, 1.796, 12.09], [7.763, 4.473, 12.09], [7.761, 2.687, 13.485], [6.203, 3.587, 14.78], [1.55, 0.887, 14.78], [4.654, 0.893, 14.872], [3.11, 3.588, 14.766], [4.653, 4.478, 17.475], [6.207, 1.789, 17.472], [3.101, 1.786, 17.468], [7.758, 4.48, 17.467], [1.561, 0.894, 20.205], [6.216, 3.59, 20.204]]}}, {"contact_face": "(0001)", "contact_strains_percent": [-4.3, -4.3], "area_angstrom2": 25.1, "formula": "Al27N28Zr18", "electron_barrier_eV": 0.53, "hole_barrier_eV": 5.08, "interface_energy_J_per_m2": 0.02, "rough_electron_barrier_at_the_opposite_face_eV": 3.14, "k_mesh": [6, 6, 1], "largest_force_eV_per_angstrom": 0.034, "relaxation_settled": true, "thickest_mixed_layer_angstrom": 1.4, "contact_atoms": 18, "contact_atoms_over_3.6_angstrom_from_the_semiconductors": 9, "structure_from_the_learned_potential": {"lattice_angstrom": [[4.659, 2.69, 0.0], [-4.659, 2.69, 0.0], [-1.555, -0.913, 38.307]], "species": ["Zr", "Zr", "Zr", "Zr", "Zr", "Zr", "Al", "Al", "Al", "N", "N", "N", "Al", "Al", "Al", "N", "N", "N", "Al", "Al", "Al", "N", "N", "N", "Al", "Al", "Al", "N", "N", "N", "Al", "Al", "Al", "N", "N", "N", "Al", "Al", "Al", "N", "N", "N", "Al", "Al", "Al", "N", "N", "N", "Al", "Al", "Al", "N", "N", "N", "Al", "Al", "Al", "N", "N", "N", "Zr", "Zr", "Zr", "N", "Zr", "Zr", "Zr", "Zr", "Zr", "Zr", "Zr", "Zr", "Zr"], "cartesian_positions_angstrom": [[-1.569, 2.706, -15.356], [-0.015, 5.396, -15.356], [1.536, 2.705, -15.355], [-3.099, 3.584, -12.663], [-1.546, 0.894, -12.662], [0.007, 3.584, -12.66], [1.555, 2.689, -10.238], [0.001, 0.0, -10.238], [-1.552, 2.69, -10.238], [0.0, 3.586, -9.664], [3.106, 3.586, -9.663], [1.553, 0.896, -9.662], [-0.0, 3.587, -7.74], [3.106, 3.586, -7.739], [1.553, 0.897, -7.739], [1.553, 2.69, -7.18], [-1.553, 2.689, -7.18], [0.001, 5.379, -7.18], [-1.552, 2.689, -5.262], [0.001, -0.0, -5.262], [1.553, 2.69, -5.262], [1.554, 0.897, -4.69], [-1.553, 0.895, -4.69], [-0.001, 3.586, -4.69], [1.553, 0.897, -2.781], [-1.553, 0.897, -2.781], [0.0, 3.586, -2.781], [-1.553, 2.69, -2.193], [0.0, 0.0, -2.193], [1.553, 2.69, -2.193], [-1.553, 2.69, -0.294], [0.0, 0.0, -0.294], [1.553, 2.69, -0.294], [1.553, 0.897, 0.294], [-1.553, 0.897, 0.294], [0.0, 3.586, 0.294], [1.553, 0.897, 2.193], [-1.553, 0.897, 2.193], [0.0, 3.586, 2.193], [-1.553, 2.69, 2.781], [0.0, 0.0, 2.781], [1.553, 2.69, 2.781], [-1.552, 2.69, 4.66], [0.001, 0.0, 4.662], [1.554, 2.69, 4.66], [1.554, 0.897, 5.291], [-1.553, 0.897, 5.291], [0.0, 3.585, 5.291], [0.0, 3.586, 7.158], [-1.555, 0.898, 7.158], [1.554, 0.898, 7.158], [-0.0, 5.38, 7.795], [-1.552, 2.69, 7.808], [1.553, 2.69, 7.808], [0.001, 0.002, 9.64], [-1.552, 2.691, 9.661], [1.553, 2.692, 9.662], [-1.547, 0.893, 10.359], [1.547, 0.893, 10.359], [-0.0, 3.594, 10.359], [-1.521, 4.498, 12.131], [-0.004, 1.75, 12.13], [1.514, 4.5, 12.131], [-0.003, 5.376, 13.505], [3.124, 3.571, 14.816], [-0.007, 3.613, 14.821], [1.525, 0.882, 14.819], [1.545, 4.481, 17.551], [-1.565, 4.481, 17.551], [-0.011, 1.796, 17.551], [-0.011, 5.367, 20.256], [1.542, 2.677, 20.262], [-1.563, 2.677, 20.261]]}, "structure_relaxed_in_r2scan": {"lattice_angstrom": [[4.659, 2.69, 0.0], [-4.659, 2.69, 0.0], [-1.558, -0.894, 38.32]], "species": ["Zr", "Zr", "Zr", "Zr", "Zr", "Zr", "Al", "Al", "Al", "N", "N", "N", "Al", "Al", "Al", "N", "N", "N", "Al", "Al", "Al", "N", "N", "N", "Al", "Al", "Al", "N", "N", "N", "Al", "Al", "Al", "N", "N", "N", "Al", "Al", "Al", "N", "N", "N", "Al", "Al", "Al", "N", "N", "N", "Al", "Al", "Al", "N", "N", "N", "Al", "Al", "Al", "N", "N", "N", "Zr", "Zr", "Zr", "N", "Zr", "Zr", "Zr", "Zr", "Zr", "Zr", "Zr", "Zr", "Zr"], "cartesian_positions_angstrom": [[-1.55, 2.69, -15.4], [-0.004, 5.38, -15.4], [1.552, 2.696, -15.397], [-3.106, 3.587, -12.781], [-1.554, 0.896, -12.775], [0.0, 3.586, -12.774], [1.553, 2.689, -10.299], [0.0, 0.001, -10.298], [-1.554, 2.691, -10.298], [-0.0, 3.587, -9.668], [3.106, 3.587, -9.667], [1.553, 0.897, -9.665], [-0.0, 3.587, -7.776], [3.106, 3.587, -7.776], [1.553, 0.897, -7.774], [1.553, 2.69, -7.169], [-1.553, 2.69, -7.169], [-0.0, 5.38, -7.169], [-1.553, 2.69, -5.278], [-0.0, 0.0, -5.278], [1.553, 2.69, -5.278], [1.553, 0.897, -4.672], [-1.553, 0.897, -4.672], [-0.0, 3.586, -4.672], [1.553, 0.897, -2.781], [-1.553, 0.897, -2.781], [0.0, 3.586, -2.781], [-1.553, 2.69, -2.193], [0.0, 0.0, -2.193], [1.553, 2.69, -2.193], [-1.553, 2.69, -0.294], [0.0, 0.0, -0.294], [1.553, 2.69, -0.294], [1.553, 0.897, 0.294], [-1.553, 0.897, 0.294], [0.0, 3.586, 0.294], [1.553, 0.897, 2.193], [-1.553, 0.897, 2.193], [0.0, 3.586, 2.193], [-1.553, 2.69, 2.781], [0.0, 0.0, 2.781], [1.553, 2.69, 2.781], [-1.553, 2.69, 4.672], [-0.0, -0.0, 4.674], [1.553, 2.69, 4.672], [1.554, 0.897, 5.278], [-1.554, 0.897, 5.278], [-0.0, 3.585, 5.278], [-0.001, 3.583, 7.169], [-1.556, 0.898, 7.17], [1.555, 0.898, 7.17], [-0.0, 5.379, 7.759], [-1.553, 2.69, 7.778], [1.552, 2.69, 7.778], [-0.001, -0.001, 9.636], [-1.553, 2.69, 9.669], [1.552, 2.69, 9.669], [-1.546, 0.892, 10.294], [1.545, 0.892, 10.294], [-0.001, 3.596, 10.295], [-1.512, 4.512, 12.084], [-0.001, 1.734, 12.079], [1.509, 4.512, 12.084], [-0.002, 5.374, 13.515], [3.125, 3.573, 14.844], [-0.002, 3.6, 14.836], [1.529, 0.883, 14.844], [1.542, 4.487, 17.509], [-1.548, 4.487, 17.51], [-0.003, 1.784, 17.524], [-0.004, 5.374, 20.212], [1.55, 2.682, 20.207], [-1.558, 2.681, 20.207]]}}], "notes_on_the_results": {"notes": ["in cells 1 and 2 one or more of the contact's atoms have at least four N neighbours, as in their nitride, which the mixed layer's thickness can miss; the barrier is that of this reacted interface", "the search could add or remove atoms at the chemical potentials given, as if from a reservoir, and the interface energy includes what that gained; had the two crystals been their only source, with pure elements left over, the same cells would give 0.61 J/m², or less if those elements reacted in turn"]}, "run_times": ["structure search with the learned potential PET-MAD, 3 runs (73 to 168 atoms): 356 to 898 s each on 16 vCPUs (AMD EPYC).", "r²SCAN relaxation in our DFT code, 2 runs (73 to 93 atoms): 127 to 207 s each on 16 vCPUs (AMD EPYC).", "r²SCAN single point in our DFT code (93 atoms): 181 s on 16 vCPUs (AMD EPYC).", "r²SCAN single point in our DFT code (73 atoms): 52 s on 16 vCPUs (Intel Xeon)."]}